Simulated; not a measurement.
{"formula": "Hf2ZrRu3", "space_group": "P4/mmm", "property": "relaxed structure and formation energy", "method": {"name": "r²SCAN", "program": "dft", "known_error": "On alloys and other crystals with few anions or none in our tests, it missed measured formation enthalpies by 0.05 eV per atom and volumes by 1.5% on average. Its competing phases and elements may have used any of our builds. Put on one zero, their energies agreed within 0.13 meV per atom in nine of ten, but about one magnetic run in fifty ended in another state."}, "notes": ["A learned potential took the relaxation's first steps, and DFT finished it. No distortion of lower symmetry was looked for, except any that an order of spins or orbitals brings, so the crystal may be unstable against one.", "The values with spin–orbit coupling rest on a further run, with no atom moved. All the others leave it out.", "The hull is built from a list of measured and predicted phases of these elements, in the same method. Most of those were relaxed by a learned potential and then loosely by DFT, which in a few left the potential's cell as it was.", "In our tests the cohesive energies of 22 transition metals missed by 0.4 eV per atom on average, and a compound carries its elements' errors in proportion.", "The states at the Fermi level are averaged over about 0.1 eV.", "A label such as Ru1 counts that element's sites, in the structure's order.", "The formation energy is relative to hcp Hf, ω-Zr (lower in r²SCAN than its usual form) and hcp Ru."], "caution": "Some of these results are doubtful; see the notes after them.", "structure": {"cell": {"a": 3.24, "c": 9.719}, "sites": [["Hf", "2g", 0, 0, 0.3341], ["Zr", "1a", 0, 0, 0], ["Ru", "1d", 0.5, 0.5, 0.5], ["Ru", "2h", 0.5, 0.5, 0.1688]], "relaxed_in": "r²SCAN", "before_relaxation": {"source": "a calculated one from the Open Quantum Materials Database", "space_group": "P4/mmm", "cell": {"a": 3.248, "c": 9.769}, "sites": [["Hf", "2g", 0, 0, 0.3342], ["Zr", "1a", 0, 0, 0], ["Ru", "1d", 0.5, 0.5, 0.5], ["Ru", "2h", 0.5, 0.5, 0.1699]]}}, "values": {"formation_energy_eV_per_atom": -0.814, "energy_above_hull_meV_per_atom": 1, "cohesive_energy_eV_per_atom": 7.03, "band_gap_eV": 0.0, "states_at_fermi_level_per_eV_per_atom": 0.2, "unenhanced_sommerfeld_coefficient_mJ_per_K2_per_mol_of_atoms": 0.46, "density_g_per_cm3": 12.23, "volume_Å3_per_atom": 17.0, "magnetic_order": "none", "formation_energy_with_spin_orbit_eV_per_atom": -0.82, "band_gap_with_spin_orbit_eV": 0.0, "states_at_fermi_level_with_spin_orbit_per_eV_per_atom": 0.2, "dimensions_of_bonding": 3, "is_polar": false, "nearest_neighbours_Å": {"Hf–Ru": 2.8, "Zr–Ru": 2.82}, "neighbours": {"Hf": "8 Ru at 2.80 Å, 5 Hf (1 at 3.23 and 4 at 3.24 Å) and 1 Zr at 3.25 Å", "Zr": "8 Ru at 2.82 Å, 4 Zr at 3.24 Å and 2 Hf at 3.25 Å", "Ru1": "8 Hf at 2.80 Å and 6 Ru (2 at 3.22 and 4 at 3.24 Å)", "Ru2": "4 Hf at 2.80 Å, 4 Zr at 2.82 Å and 6 Ru (1 at 3.22, 4 at 3.24 and 1 at 3.28 Å)"}, "lowest_mixture_of_other_formulas": [{"formula": "HfZrRu2", "space_group": "Fm-3m", "share_of_atoms": 0.667, "formation_energy_eV_per_atom": -0.79, "structure_is_from": "the Materials Project"}, {"formula": "HfRu", "space_group": "Pm-3m", "share_of_atoms": 0.333, "formation_energy_eV_per_atom": -0.864, "structure_is_from": "the Materials Project"}], "energy_above_that_mixture_meV_per_atom": 1}, "notes_on_the_results": {"notes": ["Another structure of this formula, one built by analogy with a form of Sc₂ZrRu₃, in space group P-3m1, lies 1 meV per atom below the crystal, which counts as a tie, and has nearly the same volume.", "The relaxed crystal is itself among the listed phases, one from OQMD.", "No lower state came from starting with parallel spins.", "Its electrons could fill whole bands, but these overlap the next by at least 1.42 eV."]}, "run_times": {"relaxation_and_ground_state": ["The learned potential PET-MAD, first guess at the structure, which DFT may not use (6 atoms): 17 s on 4 vCPUs (AMD EPYC).", "r²SCAN single point, 5 runs (6 atoms): from 7 s (324 k-points, light settings) to 12 s (864 k-points) on 4 vCPUs (AMD EPYC), summing to 51 s.", "r²SCAN relaxation (6 atoms, 384 k-points, 6 steps): 17 s on 4 vCPUs (AMD EPYC).", "r²SCAN relaxation (6 atoms, 864 k-points, 4 steps): 7 s on 16 vCPUs (AMD EPYC).", "r²SCAN single point with band energies (6 atoms, 432 k-points, bands at 205 k-points): 15 s on 4 vCPUs (AMD EPYC).", "r²SCAN single point with density of states (6 atoms, 243 k-points, 1,944-point k-mesh for the density of states): 11 s on 4 vCPUs (AMD EPYC).", "r²SCAN+SOC single point with density of states (6 atoms, 243 k-points, 1,944-point k-mesh for the density of states): 19 s on 16 vCPUs (AMD EPYC).", "Together these used 14 vCPU-minutes."]}}